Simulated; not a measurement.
{"formula": "Rb3InO3", "space_group": "C2/m", "property": "orbital make-up of the electronic states", "method": {"name": "r²SCAN, with Löwdin's projections of the states", "program": "our DFT code", "known_error": "In our tests on 61 crystals, our DFT code and VASP agreed within 0.05 eV on a centre and 1 point on a share nine times in ten, but another choice of orbitals often changes a share by 10 to 60% of itself, and typically moves a centre by 0.1 eV, or by 0.3 for an early metal's d and 0.7 for a metal's p."}, "notes": ["Our DFT code projects the states on free atoms' orbitals, made orthogonal by Löwdin's method, and our own script averages over energy, so counts and shares are approximate.", "A shell's centre is the mean energy of the middle 80% of its filled states, over all its element's atoms, and its marks are the means around their 10% and 90% points. Its count includes its share of the bonds, so a formally empty shell has one too.", "What a shell has below the lowest energy that is counted, as in the 2s bands of N, O and F, is left out, so its count can be short.", "Energies are from the valence-band top, and states are counted down to −12 eV, or −17 for Rb 4p and In 5s. A shell may have gaps between its marks, so its centre is a mean and needn't be a level. Weight in a distant band can pull a mark far out, and the centre too.", "The shares of the highest filled and the lowest empty state are means over any states that are degenerate with them. Those within 0.3 eV can differ, since a flatter band nearby can outweigh that state.", "These states are calculated without spin–orbit coupling, which would split In 5p and Rb 4p.", "The remaining notes are on the crystal's structure and ground state.", "The gap of an oxide of Zn, Cd, In or tetravalent Sn in r²SCAN is often half the real one."], "caution": "Some of these results are doubtful; see the notes after them.", "values": {"filled_shells": {"Rb 4p": {"electrons_per_atom": 5.9, "centre_eV": -10.04, "lower_mark_eV": -10.5, "upper_mark_eV": -9.6}, "In 5s": {"electrons_per_atom": 0.7, "centre_eV": -4.21, "lower_mark_eV": -12.8, "upper_mark_eV": -3.1}, "In 5p": {"electrons_per_atom": 0.8, "centre_eV": -1.7, "lower_mark_eV": -4.7, "upper_mark_eV": -0.8}, "O 2p": {"electrons_per_atom": 5.2, "centre_eV": -0.76, "lower_mark_eV": -2.7, "upper_mark_eV": -0.1}}, "shares_within_0.3_eV_of_the_valence_band_top_percent": {"O 2p": 94, "the rest": 6}, "shares_within_0.3_eV_of_the_conduction_band_bottom_percent": {"O 2p": 15, "In 5s": 8, "In 5p": 1, "the rest": 76}, "shares_of_the_highest_filled_state_percent": {"O 2p": 96, "the rest": 4}, "shares_of_the_lowest_empty_state_percent": {"O 2p": 12, "In 5s": 7, "In 5p": 1, "the rest": 81}}, "structure": {"cell": {"a": 7.634, "b": 11.87, "c": 6.969, "beta": 100.96}, "sites": [["Rb", "4g", 0, 0.1943, 0], ["Rb", "4h", 0, 0.2584, 0.5], ["Rb", "4i", 0.3675, 0, 0.1472], ["In", "4i", 0.1783, 0, 0.6475], ["O", "4i", 0.0974, 0, 0.338], ["O", "8j", 0.1969, 0.3584, 0.2298]], "relaxed_in": "r²SCAN", "starting_structure": "a calculated one from the Materials Project"}, "ground_state": {"method": "r²SCAN", "program": "our DFT code", "energy_above_hull_meV_per_atom": 8, "magnetic_order": "none"}, "notes_on_the_results": {"notes": ["The highest energy at which Rb 4p holds most of the states is −9.39 eV, and the next band begins 5.45 eV above that.", "The rest of the states lies in shells that aren't named, such as most elements' outer s, or in no orbital, as between the atoms. At the conduction-band bottom it is so large that the named shells are a poor description. Most metals' empty p shells aren't projected on, so their neighbours' counts and shares take in part of that weight.", "The remaining notes are on the crystal's structure and ground state.", "The crystal lies 8 meV per atom above another structure of this formula, one from the Materials Project in space group P2_1/c."]}, "run_times": {"this_property": ["Our DFT code, r²SCAN single point with density of states (14 atoms, 4×4×4 k-mesh, 648-point k-mesh for the density of states): 61 s on 16 vCPUs (Intel Xeon)."]}}